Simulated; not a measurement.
{"formula": "ErAgPb", "space_group": "P-62m", "property": "band gap", "method": {"name": "HSE06, without phonons or spin–orbit coupling", "program": "our DFT code", "known_error": "In our tests HSE06 closed several narrow gaps, of up to 0.3 eV, and an optical one of 0.75 eV. A zero can also be false where the real crystal has a lower symmetry."}, "notes": ["The remaining notes are on the crystal's structure and ground state.", "A real form can lie above another if it is made at high pressure or temperature. DFT can also misrank two forms, as r²SCAN puts rutile above anatase, and hcp Co above bcc.", "Er is calculated as trivalent, with its 4f electrons held in the core, so their moment and levels are left out. Its PAW file is pslibrary's, regenerated with an added f projector that was set by agreement with VASP.", "The ground state's values with spin–orbit coupling are our DFT code's without it, plus the changes that VASP finds in r²SCAN, since our DFT code can't add it with our PAW files that hold 4f electrons in the core."], "caution": "Some of these results are doubtful; see the notes after them.", "structure": {"cell": {"a": 7.456, "c": 4.486}, "sites": [["Er", "3f", 0.4267, 0, 0], ["Ag", "3g", 0.7527, 0, 0.5], ["Pb", "1a", 0, 0, 0], ["Pb", "2d", "1/3", "2/3", 0.5]], "relaxed_in": "r²SCAN", "starting_structure": "a calculated one from the Materials Project"}, "values": {"band_gap_eV": 0.0}, "ground_state": {"method": "r²SCAN", "program": "our DFT code", "energy_above_hull_meV_per_atom": 23, "band_gap_eV": 0.0, "band_gap_with_spin_orbit_eV": 0.0, "magnetic_order_without_4f_moments": "none"}, "notes_on_the_results": {"notes": ["The valence and conduction bands overlap, by at least 0.48 eV.", "With spin–orbit coupling a gap may open where bands touch or cross.", "The remaining notes are on the crystal's structure and ground state.", "The crystal lies 23 meV per atom above another structure of this formula, one built by analogy with a form of HoAgPb, in space group P6_3mc."]}, "run_times": {"this_property": ["Our DFT code, HSE06 single point with band energies (9 atoms, 96 k-points, bands at 6 k-points): 2.9 min on 16 vCPUs (AMD EPYC)."]}}